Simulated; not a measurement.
{"formula": "NiO", "space_group": "Fm-3m", "property": "the optical frequencies, with the atoms that move in each", "method": {"name": "lattice dynamics at Γ, starting from the crystal as relaxed in r²SCAN0", "program": "our DFT code", "run_in": "r²SCAN0", "as_run": ["Our DFT code calculated the vibrations at Γ from displacements in r²SCAN0, for the relaxed crystal, in its magnetic order and averaged over that order's domains."], "in_general": "The harmonic frequencies at the zone centre of the primitive cell are calculated in the ground state's own method and magnetic order, for a metal or an insulator. They leave out the longitudinal shift, anharmonicity and the rest of the zone, so they can't show that a crystal is stable. Against 15 or more crystals' measurements, r²SCAN's and HSE06's highest frequency was typically 2 or 3% off, more if soft. Our DFT code gives the force constants, or VASP the forces on displaced atoms, from which our own scripts take them. The scripts impose the crystal's symmetry and the acoustic sum rule, and find the modes."}, "values": {"lowest_optical_vibration_at_Γ_in_cm⁻¹": 406, "highest_vibration_at_Γ_without_the_longitudinal_shift_in_cm⁻¹": 406}, "structure": {"cell": {"a": 4.158}, "sites": [["Ni", "4a", 0, 0, 0], ["O", "4b", 0.5, 0.5, 0.5]], "relaxed_in": "r²SCAN0", "starting_structure": "a measured one from the Crystallography Open Database"}, "notes_on_the_results": {"notes": ["Our DFT code calculated the vibrations at Γ from displacements in r²SCAN0, for the relaxed crystal, in its magnetic order and averaged over that order's domains.", "Optical vibrations at Γ in cm⁻¹: 406 (×3). Its kinetic energy is 79% O and 21% Ni. In a polar crystal these are the transverse frequencies.", "Each element's frequency in cm⁻¹, if one of its atoms moved in every primitive cell, all in step, with the other atoms held, as a root mean square over sites and directions: Ni 188 and O 360. That leaves out the forces between an atom and its own copies, the nearest 2.9 Å away, so an atom that moved alone could be far faster. The root mean square of all the frequencies at Γ, with the three acoustic ones as zero, is 287 cm⁻¹."]}, "run_times": {"this_calculation": ["Our DFT code, r²SCAN0 finite-difference Γ-point phonons with their ground state (4 atoms, 500 k-points, spin-polarised): 4.9 min on 16 vCPUs (Intel Xeon)."]}}